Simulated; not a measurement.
{"material": "Pt(001) on Ga₂O₃(11−20) (corundum structure)", "family": "metal films on oxides and halides", "design": {"metal": "Pt(001)", "substrate": "alpha-Ga2O3(11-20)"}, "interface": "Pt(001) on Ga₂O₃(11−20) (corundum structure)", "metal_structure": "fcc", "model": "A clean film on a clean face, at 0 K. It is strained to a common cell with at least six of its atoms to a layer, and never to a smaller one or a multiple of that, even where the two lattices match, so it usually meets the face at many different sites. The work of adhesion is the work to part them, or twice the metal's surface energy if that is less. The contact angle follows from it by the Young–Dupré equation.", "method": "r²SCAN+rVV10 with PAW at 450 eV, in the DFT code. The learned potential PET-MAD searched for the face's reconstruction and the film's placing, and DFT relaxed the lowest that it found, with the ceramic's lower half held and the film's outer layers rigid. There is no dipole correction. Each material's crystal and surface energy, and an insulator's band edges, were calculated once beforehand, and aren't among this design's timed runs.", "check_against_measurements": {"summary": "The work of adhesion was compared with published wetting, mostly read at second hand (Harding 1970, Ogino 1973, Li 1992, Gladkikh 2015, and others). Nearly all is of liquid drops, whose works were divided by 0.78, the median ratio of the liquids' measured tensions to the calculated surface energies. On 46 pairs, changes were 0.73 J/m² off, against 0.84 for predicting none, but changes of substrate alone were no better than predicting none, and Fe, Co and Ni on silica came out about 1 J/m² too low. So the least change is supported only for a change of metal. A single contact angle, fitted to all pairs, does better, at 0.60. Pairs that reacted in the laboratory were left out, though some are allowed here, such as Ti on MgO. The angle was not scored, and the height and the barrier are unchecked. Three pairs that were found later, on Y₂O₃ and BaTiO₃, were missed by 0.4 to 0.6 J/m², and leave those figures nearly as they are. Only 16 of the listed crystals were compared, so the rest are unchecked, as are films of Sb, Bi and compounds.", "properties": {"work of adhesion": {"bar": "missed, with an error in a change of 0.73 J/m² where at most 0.45 was allowed, and 73% of signs right where 80% were needed", "least_change_taken_as_resolved": "0.8 J/m²"}}, "failed": {"a work of adhesion's change between two substrates": "an error in a change of 0.68 J/m², against a bar of 0.45 and 0.60 for predicting no change"}}, "work_of_adhesion_J_per_m2": 1.42, "work_to_part_J_per_m2": 1.42, "work_to_part_before_sides_relax_J_per_m2": 2.53, "work_to_part_by_PET_MAD_J_per_m2": 0.94, "given_back_as_sides_relax_J_per_m2": {"film": 0.28, "ceramic": 0.84}, "contact_angle_degrees": 116, "metal_surface_energy_J_per_m2": 2.5, "ceramic_surface_energy_mean_of_both_faces_J_per_m2": 1.89, "first_layer_above_highest_ceramic_atom_angstrom": 1.71, "first_layer_to_nearest_ceramic_atom": {"Pt–O": {"least_angstrom": 2.09, "mean_angstrom": 2.49, "film_atoms": 10, "film_atoms_near_the_least": 7, "near_means_within_angstrom": 0.35}, "Pt–Ga": {"least_angstrom": 2.46, "mean_angstrom": 2.95, "film_atoms": 10, "film_atoms_near_the_least": 3, "near_means_within_angstrom": 0.35}}, "in_the_top_angstrom_of_a_cell_of_the_bare_face": "3 O and 4 Ga", "area_angstrom2": 77.0, "film_principal_strains": [0.0658, -0.0627], "angle_as_laid_between_film_shortest_in_plane_bond_and_face_shortest_repeat_degrees": 0.0, "k_mesh": [5, 2, 1], "electron_barrier_with_HSE06_edges_eV": 1.23, "ceramic_HSE06_gap_on_its_mesh_eV": 4.76, "barrier_range_over_the_middle_atoms_eV": 0.7, "barrier_definition": "The bulk's HSE06 conduction edge, lined up on the electrostatic potential at the slab's middle atoms, less the slab's r²SCAN+rVV10 Fermi level. The range is the span of those atoms' line-ups. That span is between single sites of a thin, relaxed slab, and isn't the mean's error. In 173 test designs the innermost atoms alone moved the mean by at most about 0.25 eV.", "bulk_HSE06_and_r2SCAN_edges_seconds_on_16_CPUs": 32, "structure_relaxed_by_PET_MAD": {"cell_angstrom": [[0.476, 5.29, 0.0], [-14.554, 0.0, 0.0], [0.0, 0.0, 28.212]], "elements": ["O", "O", "O", "O", "O", "O", "Ga", "Ga", "Ga", "Ga", "Ga", "Ga", "Ga", "Ga", "O", "O", "O", "O", "O", "O", "O", "O", "O", "O", "O", "O", "Ga", "Ga", "Ga", "Ga", "Ga", "Ga", "Ga", "Ga", "O", "O", "O", "O", "O", "O", "O", "O", "O", "O", "O", "O", "Ga", "Ga", "Ga", "Ga", "Ga", "Ga", "Ga", "Ga", "O", "O", "O", "O", "O", "O", "O", "O", "O", "O", "O", "O", "Ga", "Ga", "Ga", "Ga", "Ga", "Ga", "Ga", "Ga", "O", "O", "O", "O", "O", "O", "Pt", "Pt", "Pt", "Pt", "Pt", "Pt", "Pt", "Pt", "Pt", "Pt", "Pt", "Pt", "Pt", "Pt", "Pt", "Pt", "Pt", "Pt", "Pt", "Pt", "Pt", "Pt", "Pt", "Pt", "Pt", "Pt", "Pt", "Pt", "Pt", "Pt", "Pt", "Pt", "Pt", "Pt", "Pt", "Pt", "Pt", "Pt", "Pt", "Pt"], "positions_angstrom": [[-2.686, 0.122, 5.504], [-9.963, 0.122, 5.504], [-4.162, 2.652, 5.604], [-11.439, 2.652, 5.604], [-6.798, 3.568, 5.5], [-14.075, 3.568, 5.5], [-2.669, 1.766, 6.456], [-9.946, 1.766, 6.456], [-0.636, 4.671, 6.34], [-7.913, 4.671, 6.34], [-3.717, 4.395, 6.15], [-10.994, 4.395, 6.15], [-6.005, 2.159, 6.355], [-13.282, 2.159, 6.355], [-2.397, 3.52, 7.215], [-9.674, 3.52, 7.215], [-0.661, 1.364, 6.819], [-7.938, 1.364, 6.819], [-5.316, 0.319, 6.999], [-12.593, 0.319, 6.999], [-5.347, 2.706, 8.026], [-12.624, 2.706, 8.026], [-0.277, 4.52, 8.222], [-7.554, 4.52, 8.222], [-2.886, 0.899, 8.183], [-10.162, 0.899, 8.183], [-5.84, 4.209, 8.942], [-13.117, 4.209, 8.942], [-4.634, 1.17, 8.854], [-11.911, 1.17, 8.854], [-0.938, 1.153, 8.789], [-8.215, 1.153, 8.789], [-2.177, 4.195, 8.963], [-9.454, 4.195, 8.963], [-3.949, 4.486, 9.644], [-11.226, 4.486, 9.644], [-6.49, 0.803, 9.644], [-13.767, 0.803, 9.644], [-1.581, 2.645, 9.865], [-8.858, 2.645, 9.865], [-1.818, 0.008, 10.451], [-9.102, -0.028, 10.474], [-4.205, 1.838, 10.672], [-11.468, 1.865, 10.714], [-6.253, 3.429, 10.684], [-13.499, 3.418, 10.703], [-2.451, 1.55, 11.36], [-9.709, 1.518, 11.374], [-0.68, 3.781, 11.405], [-7.976, 3.74, 11.425], [-4.395, 3.772, 11.4], [-11.64, 3.799, 11.41], [-6.044, 1.493, 11.418], [-13.335, 1.526, 11.395], [-2.641, 3.481, 12.128], [-9.92, 3.565, 12.171], [-0.506, 1.882, 12.16], [-7.83, 1.801, 12.052], [-5.573, -0.056, 12.348], [-12.803, 0.023, 12.309], [-5.203, 2.679, 13.031], [-12.41, 2.842, 13.285], [-0.362, 4.439, 13.14], [-7.69, 3.988, 13.393], [-2.763, 0.95, 13.231], [-9.92, 0.994, 13.277], [-5.848, 4.342, 13.947], [-13.099, 4.545, 13.869], [-4.47, 1.489, 14.261], [-11.344, 1.848, 14.491], [-1.034, 1.483, 13.908], [-8.15, 1.978, 13.893], [-2.208, 4.32, 13.772], [-9.63, 4.498, 13.844], [-4.371, -0.432, 14.557], [-11.778, -0.093, 14.682], [-6.751, 0.904, 14.52], [-14.386, 0.594, 14.967], [-1.723, 2.897, 14.959], [-9.569, 2.888, 14.851], [-15.058, 5.588, 16.76], [-11.628, 5.211, 16.779], [-8.923, 5.546, 16.814], [-6.328, 6.037, 16.601], [-18.18, 4.827, 16.615], [-14.382, 8.228, 16.822], [-11.672, 7.908, 16.716], [-8.188, 8.168, 16.809], [-5.431, 8.616, 16.404], [-17.422, 7.447, 16.366], [-16.074, 6.917, 18.795], [-13.113, 6.834, 18.759], [-10.162, 6.904, 18.766], [-7.155, 6.958, 18.883], [-4.318, 6.815, 18.517], [-16.377, 4.278, 18.645], [-13.344, 4.208, 18.7], [-10.322, 4.228, 18.82], [-7.354, 4.309, 18.699], [-4.614, 4.157, 18.871], [-14.604, 5.602, 20.749], [-11.693, 5.602, 20.749], [-8.782, 5.602, 20.749], [-5.872, 5.602, 20.749], [-17.515, 5.602, 20.749], [-14.366, 8.247, 20.749], [-11.455, 8.247, 20.749], [-8.545, 8.247, 20.749], [-5.634, 8.247, 20.749], [-17.277, 8.247, 20.749], [-15.94, 6.925, 22.712], [-13.03, 6.925, 22.712], [-10.119, 6.925, 22.712], [-7.208, 6.925, 22.712], [-4.298, 6.925, 22.712], [-16.178, 4.28, 22.712], [-13.268, 4.28, 22.712], [-10.357, 4.28, 22.712], [-7.446, 4.28, 22.712], [-4.535, 4.28, 22.712]]}, "structure_relaxed_by_DFT": {"cell_angstrom": [[0.476, 5.29, 0.0], [-14.554, 0.0, 0.0], [0.0, 0.0, 28.212]], "elements": ["O", "O", "O", "O", "O", "O", "Ga", "Ga", "Ga", "Ga", "Ga", "Ga", "Ga", "Ga", "O", "O", "O", "O", "O", "O", "O", "O", "O", "O", "O", "O", "Ga", "Ga", "Ga", "Ga", "Ga", "Ga", "Ga", "Ga", "O", "O", "O", "O", "O", "O", "O", "O", "O", "O", "O", "O", "Ga", "Ga", "Ga", "Ga", "Ga", "Ga", "Ga", "Ga", "O", "O", "O", "O", "O", "O", "O", "O", "O", "O", "O", "O", "Ga", "Ga", "Ga", "Ga", "Ga", "Ga", "Ga", "Ga", "O", "O", "O", "O", "O", "O", "Pt", "Pt", "Pt", "Pt", "Pt", "Pt", "Pt", "Pt", "Pt", "Pt", "Pt", "Pt", "Pt", "Pt", "Pt", "Pt", "Pt", "Pt", "Pt", "Pt", "Pt", "Pt", "Pt", "Pt", "Pt", "Pt", "Pt", "Pt", "Pt", "Pt", "Pt", "Pt", "Pt", "Pt", "Pt", "Pt", "Pt", "Pt", "Pt", "Pt"], "positions_angstrom": [[-2.686, 0.122, 5.504], [-9.963, 0.122, 5.504], [-4.162, 2.652, 5.604], [-11.439, 2.652, 5.604], [-6.798, 3.568, 5.5], [-14.075, 3.568, 5.5], [-2.669, 1.766, 6.456], [-9.946, 1.766, 6.456], [-0.636, 4.671, 6.34], [-7.913, 4.671, 6.34], [-3.717, 4.395, 6.15], [-10.994, 4.395, 6.15], [-6.005, 2.159, 6.355], [-13.282, 2.159, 6.355], [-2.397, 3.52, 7.215], [-9.674, 3.52, 7.215], [-0.661, 1.364, 6.819], [-7.938, 1.364, 6.819], [-5.316, 0.319, 6.999], [-12.593, 0.319, 6.999], [-5.347, 2.706, 8.026], [-12.624, 2.706, 8.026], [-0.277, 4.52, 8.222], [-7.554, 4.52, 8.222], [-2.886, 0.899, 8.183], [-10.162, 0.899, 8.183], [-5.84, 4.209, 8.942], [-13.117, 4.209, 8.942], [-4.634, 1.17, 8.854], [-11.911, 1.17, 8.854], [-0.938, 1.153, 8.789], [-8.215, 1.153, 8.789], [-2.177, 4.195, 8.963], [-9.454, 4.195, 8.963], [-3.949, 4.486, 9.644], [-11.226, 4.486, 9.644], [-6.49, 0.803, 9.644], [-13.767, 0.803, 9.644], [-1.581, 2.645, 9.865], [-8.858, 2.645, 9.865], [-1.817, 0.007, 10.432], [-9.098, -0.021, 10.447], [-4.201, 1.835, 10.647], [-11.464, 1.861, 10.684], [-6.256, 3.43, 10.658], [-13.507, 3.416, 10.675], [-2.452, 1.546, 11.355], [-9.71, 1.517, 11.371], [-0.675, 3.78, 11.402], [-7.971, 3.749, 11.423], [-4.401, 3.766, 11.401], [-11.638, 3.79, 11.413], [-6.04, 1.496, 11.421], [-13.321, 1.544, 11.409], [-2.64, 3.472, 12.097], [-9.911, 3.567, 12.144], [-0.513, 1.876, 12.135], [-7.826, 1.806, 12.027], [-5.575, -0.059, 12.322], [-12.825, 0.013, 12.272], [-5.201, 2.671, 12.982], [-12.411, 2.811, 13.185], [-0.362, 4.421, 13.14], [-7.681, 4.006, 13.353], [-2.766, 0.925, 13.192], [-9.919, 0.983, 13.234], [-5.859, 4.324, 13.949], [-13.074, 4.526, 13.847], [-4.505, 1.456, 14.226], [-11.369, 1.837, 14.472], [-1.036, 1.45, 13.879], [-8.161, 1.953, 13.87], [-2.222, 4.297, 13.747], [-9.613, 4.494, 13.84], [-4.382, -0.465, 14.504], [-11.772, -0.12, 14.605], [-6.721, 0.911, 14.452], [-14.348, 0.607, 14.917], [-1.756, 2.857, 14.906], [-9.559, 2.864, 14.796], [-14.994, 5.538, 16.729], [-11.703, 5.339, 16.739], [-8.933, 5.571, 16.776], [-6.338, 6.061, 16.535], [-18.12, 4.807, 16.574], [-14.408, 8.19, 16.804], [-11.709, 8.015, 16.651], [-8.217, 8.206, 16.773], [-5.44, 8.643, 16.387], [-17.424, 7.434, 16.288], [-16.091, 6.921, 18.711], [-13.081, 6.86, 18.712], [-10.181, 6.94, 18.673], [-7.145, 6.978, 18.813], [-4.309, 6.827, 18.426], [-16.341, 4.278, 18.624], [-13.331, 4.244, 18.652], [-10.339, 4.246, 18.731], [-7.372, 4.331, 18.653], [-4.624, 4.17, 18.81], [-14.614, 5.611, 20.643], [-11.704, 5.611, 20.643], [-8.793, 5.611, 20.643], [-5.882, 5.611, 20.643], [-17.525, 5.611, 20.643], [-14.377, 8.256, 20.643], [-11.466, 8.256, 20.643], [-8.555, 8.256, 20.643], [-5.645, 8.256, 20.643], [-17.287, 8.256, 20.643], [-15.951, 6.933, 22.606], [-13.04, 6.933, 22.606], [-10.13, 6.933, 22.606], [-7.219, 6.933, 22.606], [-4.308, 6.933, 22.606], [-16.189, 4.288, 22.606], [-13.278, 4.288, 22.606], [-10.367, 4.288, 22.606], [-7.457, 4.288, 22.606], [-4.546, 4.288, 22.606]]}, "notes_on_the_results": {"warnings": ["Relaxed from where they part, the two sides would give 1.64 J/m². The work to part is less, since a side lies lower when it's relaxed as it was first made."]}, "run_times": ["search of a film's placings with PET-MAD (120 atoms): 134 s on 16 vCPUs (AMD EPYC).", "r²SCAN+rVV10 relaxation of a slab, 5 runs (40 to 120 atoms): 129 to 651 s each on 16 vCPUs (AMD EPYC, Intel Xeon).", "r²SCAN+rVV10 levels of a slab (120 atoms): 67 s on 16 vCPUs (AMD EPYC)."]}